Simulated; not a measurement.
{"formula": "AgZnScF6", "space_group": "P-31c", "property": "lattice thermal conductivity", "of": {"temperature_K": 300}, "method": {"name": "the phonons' Boltzmann equation with three-phonon, four-phonon and isotope scattering, and wave-like tunnelling between branches, on forces from r²SCAN", "program": "The DFT code, phono3py 4.13 and FourPhonon 1.3, with our own scripts for the force constants", "known_error": "In our test of r²SCAN near 300 K on 7 crystals with such strongly damped phonons, it was typically a factor of 1.4 from the measured value, and mostly too low."}, "notes": ["The crystal is taken as perfectly ordered, and any mixing of its elements on one kind of site, as in a solid solution, would usually lower the conductivity, and greatly if their masses differ widely.", "The conductivity is a mean over directions, for the perfect lattice as it is at 0 K, whether or not that survives to this temperature.", "The force constants were fitted to the forces in 78 randomly displaced supercells, with Born charges found by perturbation theory with r²SCAN.", "The strongest bonds set the cubic forces' share, which says little of a loosely held atom.", "The carriers' medians are weighted by the heat that each mode carries, and that of the free path needn't be the product of the other two. These medians follow whichever modes still carry the heat, so more scattering can raise them.", "Branches are counted from the lowest at each wavevector.", "The phonons' mesh has 405 wavevectors, and a listed mode's share of the heat is that of all its equivalent wavevectors together. The modes nearest Γ also stand for the longer waves that the mesh misses, so their shares, and those of the lowest frequencies, depend on the mesh. The four-phonon rates are sampled at random, so the lifetime and share of a mode that is scattered mostly that way can be far off.", "Tunnelling between branches is in the conductivity, and is left out of the shares of the heat and of the medians.", "Wavevectors q are in the reciprocal axes of the conventional cell.", "The remaining notes are on the crystal's structure and ground state.", "r²SCAN puts Cu's and Ag's filled d levels too high, so such a compound's gap is typically 1 to 2 eV too narrow, and can close."], "caution": "Some of these results are doubtful; see the notes after them.", "values": {"conductivity_W_per_m_K": 1.4, "conductivity_by_axis_W_per_m_K": {"a": 1.7, "b": 1.7, "c": 0.96}, "isotopically_pure_conductivity_W_per_m_K": 1.5, "conductivity_in_100_nm_grains_W_per_m_K": 1.3, "conductivity_by_axis_within_one_100_nm_grain_W_per_m_K": {"a": 1.6, "b": 1.6, "c": 0.89}, "frequency_below_which_heat_is_carried_in_100_nm_grains_cm-1": {"50%": 49, "90%": 312}, "percent_of_heat_by_the_lowest_three_branches_in_100_nm_grains": 45, "lattice_thermal_diffusivity_mm2_per_s": 0.58, "isochoric_heat_capacity_MJ_per_m3_K": 2.52, "heat_carriers": {"median_free_path_nm": 4.4, "median_speed_km_per_s": 1.7, "median_lifetime_ps": 2.8, "percent_of_heat_capacity_that_carries_half_the_heat": 2.2}, "frequency_below_which_heat_is_carried_cm-1": {"50%": 43, "90%": 258}, "percent_of_heat_by_frequency_cm-1": {"0 to 50": 56, "50 to 100": 19, "100 to 150": 8, "150 to 200": 5, "200 to 250": 2, "250 to 300": 1, "300 to 350": 1, "350 to 400": 2, "400 to 450": 2, "over 450": 4}, "percent_of_heat_by_branch": {"1": 16, "2": 20, "3": 14, "4": 12, "5": 5, "6": 2, "7 to 54": 31}, "modes_that_carry_the_most_heat": [{"branch": 3, "at": "q = (1/9, 0, 0)", "equivalent_wavevectors": 6, "frequency_cm-1": 38, "speed_km_per_s": 4.7, "lifetime_ps": 7.3, "percent_of_heat": 6.9}, {"branch": 2, "at": "q = (1/9, 0, 1/5)", "equivalent_wavevectors": 12, "frequency_cm-1": 20, "speed_km_per_s": 2.2, "lifetime_ps": 14, "percent_of_heat": 5.0}, {"branch": 4, "at": "q = (1/9, 0, 1/5)", "equivalent_wavevectors": 12, "frequency_cm-1": 43, "speed_km_per_s": 4.2, "lifetime_ps": 4.0, "percent_of_heat": 4.9}, {"branch": 1, "at": "q = (1/9, 0, 1/5)", "equivalent_wavevectors": 12, "frequency_cm-1": 17, "speed_km_per_s": 1.8, "lifetime_ps": 17, "percent_of_heat": 3.8}, {"branch": 2, "at": "q = (1/9, 0, 0)", "equivalent_wavevectors": 6, "frequency_cm-1": 18, "speed_km_per_s": 2.3, "lifetime_ps": 14, "percent_of_heat": 3.2}, {"branch": 1, "at": "q = (1/9, 0, 0)", "equivalent_wavevectors": 6, "frequency_cm-1": 12, "speed_km_per_s": 1.4, "lifetime_ps": 26, "percent_of_heat": 2.3}, {"branch": 3, "at": "q = (0, 0, 1/5)", "equivalent_wavevectors": 2, "frequency_cm-1": 21, "speed_km_per_s": 3.0, "lifetime_ps": 17, "percent_of_heat": 2.0}, {"branch": 2, "at": "q = (1/9, 1/9, 0)", "equivalent_wavevectors": 6, "frequency_cm-1": 28, "speed_km_per_s": 2.1, "lifetime_ps": 11, "percent_of_heat": 1.5}], "heat_capacity_weighted_anharmonic_linewidth_percent_of_frequency": 6.1, "cubic_forces_at_classical_thermal_displacements_percent_of_harmonic": 23, "four_phonon_percent_of_heat_carrying_phonons_scattering": 19, "tunnelling_percent_of_conductivity": 29}, "structure": {"cell": {"a": 5.444, "c": 10.007}, "sites": [["Ag", "2b", 0, 0, 0], ["Zn", "2c", "1/3", "2/3", 0.25], ["Sc", "2d", "2/3", "1/3", 0.25], ["F", "12i", 0.0014, 0.3727, 0.642]], "relaxed_in": "r²SCAN", "starting_structure": "a calculated one from the Alexandria database"}, "ground_state": {"method": "r²SCAN", "program": "dft", "energy_above_hull_meV_per_atom": 49, "magnetic_order": "none"}, "notes_on_the_results": {"notes": ["The conductivity would be 17% higher without four-phonon scattering, and unchanged in the relaxation-time approximation.", "Our own correction for the longest sound waves, which phono3py's mesh samples poorly, gives 8% of the conductivity.", "The grains' walls are taken to scatter every phonon. The conductivity in grains includes 0.42 W/(m K) of tunnelling, which was calculated again with the walls' scattering added to the modes' widths. The values by axis within one grain include tunnelling.", "Tunnelling isn't calculated again for the mean values without four-phonon scattering and with one isotope of each element, but is held at 0.42 W/(m K).", "By the fitted force constants, the lowest optical mode at Γ is 50 cm⁻¹, moving the atoms mostly perpendicular to c, with 52% of its kinetic energy on F, 29% on Zn and 19% on Sc; and the lowest mode of the waves that double the cell, at M, is 28 cm⁻¹, moving the atoms mostly perpendicular to c, with 61% of its kinetic energy on Ag, 17% on F, 11% on Sc and 11% on Zn. Under 40 cm⁻¹ the fit can be off by tens of cm⁻¹, and can hide a weak instability. A mode can be low because its atoms are heavy, so these shares needn't show which atom is held most loosely.", "At 300 K its phonons are strongly damped. Heat then also shifts their frequencies, which is left out, and can change the value by a third or more.", "A separate calculation of its harmonic spectrum, by frozen waves, found no imaginary mode at its own wavevectors."]}, "run_times": {"this_property": ["Drawing of randomly displaced supercells: 2 s on 4 vCPUs (AMD EPYC).", "r²SCAN single point, 76 runs: from 7 s (54 atoms, 2×2×2 k-mesh) to 21 s (90 atoms, 6 k-points) on 16 vCPUs (AMD EPYC), summing to 17 min.", "r²SCAN single point, 6 runs (54 atoms, 6 k-points): 22 to 25 s each on 4 vCPUs (AMD EPYC), summing to 2.3 min.", "r²SCAN DFPT permittivity and Born charges with their ground state (18 atoms, 48 k-points, further k-points of its own for the field's response): 20 s on 16 vCPUs (AMD EPYC).", "phono3py and FourPhonon, phonon Boltzmann transport with three-phonon scattering and randomly sampled four-phonon processes, after a fit of force constants to given forces (18 atoms, 405 three-phonon q-points): 3.7 min on 16 vCPUs (AMD EPYC).", "Together these used 5.6 vCPU-hours."]}}